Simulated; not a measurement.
{"formula": "HfZrO4", "space_group": "P-1", "property": "a dopant's or impurity's charge states, levels and formation energy", "of": {"defect": "C on O's site", "site": ["O", "2i", 0.4289, 0.167, 0.3435]}, "series": ["Guests on O's site in HfZrO4 (P-1)", "C on O's site in different crystals"], "results": {"r²SCAN": {"method": {"name": "r²SCAN supercell at one k-point, searched from several starting structures in PBEsol, corrected for its size, and set against HSE06's band edges, with the energies of the states that are stable or nearly so from a larger supercell of 144 atoms", "program": "VASP 6.6.1 for the supercells and the alignment of the band edges, and our DFT code for the host's permittivities, gap in HSE06 and competing phases, with our own scripts for the search, the relaxations and the size correction", "known_error": "As it's run here, against 16 measured levels of s and p elements on a site (12 in Si or Ge), this method was 0.09 eV off on average, or 7% of the gap (34% at worst), where guessing mid-gap is 31% off. That passed our mark. It gave no value for 2 more. The tests of the method as it's run here weren't blind: the calculation, and our rules for which values count, were refined after results on those cases had been seen, though nothing was fitted to them. Formation energies were checked only for 8 interstitial 3d metals in Si, and were 0.43 eV (16%) from measured ones on average, and mostly too low.", "formation_energies": "They are VASP's, all lowered by 0.27 eV, which is our DFT code's difference from it on single points at a charge of +3, each with its own elements. That is because VASP's PAW files here are lighter. At a charge of +6 the shifted energy still lies about 0.28 eV above our DFT code's."}, "values": {"host_band_gap_in_HSE06_eV": 5.38, "stable_charges": [6, 4, 3, 1, 0, -1, -2], "further_charges_may_be_stable": true, "transition_levels": [{"charges": "+6/+4", "above_valence_band_eV": 2.05, "below_conduction_band_eV": 3.33}, {"charges": "+4/+3", "above_valence_band_eV": 2.3, "below_conduction_band_eV": 3.07}, {"charges": "+3/+1", "above_valence_band_eV": 2.86, "below_conduction_band_eV": 2.52}, {"charges": "+1/0", "above_valence_band_eV": 2.97, "below_conduction_band_eV": 2.41}, {"charges": "0/-1", "above_valence_band_eV": 3.06, "below_conduction_band_eV": 2.32}, {"charges": "-1/-2", "above_valence_band_eV": 3.39, "below_conduction_band_eV": 1.99}], "formation_energy_with_fermi_level_at_valence_band_top_eV": {"+6": -10.63, "+5": -7.99, "+4": -6.52, "+3": -4.22, "+2": -1.31, "+1": 1.5, "0": 4.47, "-1": 7.53, "-2": 10.92}, "formation_energy_with_fermi_level_in_mid_gap_eV": 3.85, "growth_for_these_energies": {"favours_the_defect": "most", "chemical_potentials_from_elements_at_0_K_eV": {"C": 0.0, "O": -4.62}, "in_equilibrium_with": ["elemental C", "solid ZrC from the Materials Project", "solid ZrO₂ from the Materials Project"]}, "unpaired_electrons": {"+6": 0, "+4": 0, "+3": 1, "+1": 1, "0": null, "-1": 1, "-2": 0}, "capture_of_a_carrier": {"charge_before": 1, "captures": "hole", "zero_phonon_line_eV": 2.81, "relaxation_energy_eV": 1.51, "mean_phonon_energy_meV": null, "huang_rhys_factor": null, "classical_barrier_to_nonradiative_capture_eV": null, "emission_peak_if_radiative_eV": 1.3, "emission_width_at_300_K_eV": null}}, "bader_charges": {"method": "Bader's partition of r²SCAN's density in our DFT code, on VASP's structures and spins, in units of e. They are usually much smaller than formal charges.", "by_the_cell's_charge": {"+6": {"guest": 2.34, "atom_that_it_replaces": -1.33, "nearest_neighbours": [{"element": "O", "count": 3, "mean_charge": -1.3, "in_the_perfect_crystal": -1.33}]}, "+4": {"guest": 1.08, "atom_that_it_replaces": -1.33, "nearest_neighbours": [{"element": "O", "count": 2, "mean_charge": -1.28, "in_the_perfect_crystal": -1.33}]}, "+3": {"guest": 0.5, "atom_that_it_replaces": -1.33, "nearest_neighbours": [{"element": "O", "count": 2, "mean_charge": -1.25, "in_the_perfect_crystal": -1.33}]}, "+1": {"guest": -0.5, "atom_that_it_replaces": -1.33, "nearest_neighbours": [{"element": "O", "count": 1, "mean_charge": -1.26, "in_the_perfect_crystal": -1.33}]}, "0": {"guest": -1.1, "atom_that_it_replaces": -1.33, "nearest_neighbours": [{"element": "Hf", "count": 1, "mean_charge": 2.62, "in_the_perfect_crystal": 2.73}, {"element": "Zr", "count": 2, "mean_charge": 2.59, "in_the_perfect_crystal": 2.69}, {"element": "O", "count": 1, "mean_charge": -1.37, "in_the_perfect_crystal": -1.38}]}, "−1": {"guest": -1.46, "atom_that_it_replaces": -1.33, "nearest_neighbours": [{"element": "Hf", "count": 1, "mean_charge": 2.57, "in_the_perfect_crystal": 2.73}, {"element": "Zr", "count": 2, "mean_charge": 2.53, "in_the_perfect_crystal": 2.69}]}, "−2": {"guest": -1.76, "atom_that_it_replaces": -1.33, "nearest_neighbours": [{"element": "Hf", "count": 1, "mean_charge": 2.5, "in_the_perfect_crystal": 2.73}, {"element": "Zr", "count": 2, "mean_charge": 2.44, "in_the_perfect_crystal": 2.69}]}}}, "second_code": {"method": "Our DFT code repeated the stable states in r²SCAN as single points on VASP's structures and spins, with its own PAW files and its own energies of the elements. It then searched each for a lower electronic state, with the spin free and the atoms held. The structures, the band edges, any change in a larger supercell and any hydrogen-like estimate are taken from the first calculation, so those aren't checked.", "levels_above_valence_band": {"(+6/+4)": {"VASP_eV": 2.05, "dft_eV": 2.15, "difference_as_percent_of_the_gap": 1.8}, "(+4/+3)": {"VASP_eV": 2.3, "dft_eV": 2.39, "difference_as_percent_of_the_gap": 1.7}, "(+3/+1)": {"VASP_eV": 2.86, "dft_eV": 2.93, "difference_as_percent_of_the_gap": 1.4}, "(+1/0)": {"VASP_eV": 2.97, "dft_eV": 3.02, "difference_as_percent_of_the_gap": 0.8}, "(0/−1)": {"VASP_eV": 3.06, "dft_eV": 3.07, "difference_as_percent_of_the_gap": 0.1}, "(−1/−2)": {"VASP_eV": 3.39, "dft_eV": 3.38, "difference_as_percent_of_the_gap": -0.1}}, "formation_energy_from_the_elements_in_mid_gap": {"VASP_eV": 8.73, "dft_eV": 8.47, "difference_as_percent": -3.1}, "search_by_charge": {"+6": "It found no state more than 0.05 eV lower.", "+4": "It found no state more than 0.05 eV lower.", "+3": "It found no state more than 0.05 eV lower.", "+1": "It found no state more than 0.05 eV lower.", "0": "It found no state more than 0.05 eV lower.", "−1": "It found no state more than 0.05 eV lower.", "−2": "It found no state more than 0.05 eV lower."}}, "g0w0": {"method": "Our DFT code ran G₀W₀ from r²SCAN, without spin–orbit coupling, on the host's own cell, with a k-mesh of 3×3×3, and on the defect's closed shells, with the supercell's 72 sites and one k-point. A closed shell's quasiparticle gives the level with the atoms held, and our own code corrects that for the cell's size, taking its charge as a point. VASP's energy of the relaxation that follows is added where an electron leaves, and subtracted where one arrives. A level that takes several electrons at once is the mean of its steps. These levels weren't converged in the cell's size or checked against measurements, and a d or f level can depend strongly on the functional from which G₀W₀ starts.", "host's_gap_eV": 5.74, "levels": {"(+6/+4)": {"r²SCAN's_level_as_percent_of_HSE06's_gap": 38, "no_value_in_G₀W₀": "Some of the charge went to a band."}, "(+4/+3)": {"r²SCAN's_level_as_percent_of_HSE06's_gap": 43, "G₀W₀'s_level_above_its_valence_band_eV": 2.56, "as_percent_of_its_gap": 45, "steps": [{"from_charge": 4, "to_charge": 3, "G₀W₀'s_level_with_the_atoms_held_eV": 3.74, "r²SCAN's_relaxation_energy_eV": 1.12, "change_in_a_larger_supercell_eV": -0.06}]}, "(+3/+1)": {"r²SCAN's_level_as_percent_of_HSE06's_gap": 53, "no_value_in_G₀W₀": "Some of the charge went to a band."}, "(−1/−2)": {"r²SCAN's_level_as_percent_of_HSE06's_gap": 63, "G₀W₀'s_level_above_its_valence_band_eV": 3.48, "as_percent_of_its_gap": 61, "steps": [{"from_charge": -2, "to_charge": -1, "G₀W₀'s_level_with_the_atoms_held_eV": 2.63, "r²SCAN's_relaxation_energy_eV": 0.85, "change_in_a_larger_supercell_eV": -0.01}]}}}}, "HSE06": {"method": {"name": "HSE06 supercell at one k-point, with the atoms relaxed from where r²SCAN left them after a search in PBEsol, and corrected for its size, with r²SCAN's changes of energy in a larger supercell of 144 atoms", "program": "Our DFT code, after the semilocal runs in VASP 6.6.1, with our own scripts for the search, the relaxations and the size correction", "known_error": "As it's run here, against 18 measured levels of s and p elements on a site (13 in Si or Ge), this method was 0.08 eV off on average, or 9% of the gap (36% at worst), and mostly too high, where guessing mid-gap is 32% off. That passed our mark. The tests of the method as it's run here weren't blind: the calculation, and our rules for which values count, were refined after results on those cases had been seen, though nothing was fitted to them."}, "values": {"host_band_gap_eV": 5.45, "stable_charges": [6, 4, 3, 2, 1, 0, -1, -2], "transition_levels": [{"charges": "+6/+4", "above_valence_band_eV": 2.35, "below_conduction_band_eV": 3.1}, {"charges": "+4/+3", "above_valence_band_eV": 2.49, "below_conduction_band_eV": 2.96}, {"charges": "+3/+2", "above_valence_band_eV": 3.02, "below_conduction_band_eV": 2.43}, {"charges": "+2/+1", "above_valence_band_eV": 3.03, "below_conduction_band_eV": 2.41}, {"charges": "+1/0", "above_valence_band_eV": 3.12, "below_conduction_band_eV": 2.33}, {"charges": "0/-1", "above_valence_band_eV": 3.26, "below_conduction_band_eV": 2.19}, {"charges": "-1/-2", "above_valence_band_eV": 3.41, "below_conduction_band_eV": 2.04}]}}, "DD-RSH-CAM": {"method": {"name": "DD-RSH-CAM supercell at one k-point, with the atoms relaxed from where r²SCAN left them after a search in PBEsol, and corrected for its size, with r²SCAN's changes of energy in a larger supercell of 144 atoms", "program": "Our DFT code, after the semilocal runs in VASP 6.6.1, with our own scripts for the search, the relaxations and the size correction", "known_error": "As it's run here, against 16 measured levels of s and p elements on a site (13 in Si or Ge), this method was 0.10 eV off on average, or 10% of the gap (42% at worst), and mostly too high, where guessing mid-gap is 31% off. That passed our mark. It gave no value for 2 more. The tests of the method as it's run here weren't blind: the calculation, and our rules for which values count, were refined after results on those cases had been seen, though nothing was fitted to them."}, "values": {"host_band_gap_eV": 6.53, "stable_charges": [6, 4, 3, 1, 0, -1, -2], "further_charges_may_be_stable": true, "transition_levels": [{"charges": "+6/+4", "above_valence_band_eV": 3.19, "below_conduction_band_eV": 3.33}, {"charges": "+4/+3", "above_valence_band_eV": 3.26, "below_conduction_band_eV": 3.27}, {"charges": "+3/+1", "above_valence_band_eV": 3.71, "below_conduction_band_eV": 2.82}, {"charges": "+1/0", "above_valence_band_eV": 3.87, "below_conduction_band_eV": 2.65}, {"charges": "0/-1", "above_valence_band_eV": 3.98, "below_conduction_band_eV": 2.55}, {"charges": "-1/-2", "above_valence_band_eV": 4.14, "below_conduction_band_eV": 2.39}], "capture_of_a_carrier": {"charge_before": 4, "captures": "electron", "zero_phonon_line_eV": 3.27, "relaxation_energy_eV": 1.26, "mean_phonon_energy_meV": 98, "huang_rhys_factor": 12.8, "classical_barrier_to_nonradiative_capture_eV": 0.8, "emission_peak_if_radiative_eV": 2.01, "emission_width_at_300_K_eV": 0.85}}}}, "formation_energy_from_the_elements_in_mid_gap": {"about": "The guest comes from its element at 0 K, and any atom that it replaces returns to its own, so no compound limits their chemical potentials. The Fermi level is in the middle of HSE06's gap, and each method has its own lowest charge there. The elements have r²SCAN's structures and magnetic orders in each method, but for weak moments and moves worth under 0.05 eV, and any change that r²SCAN found in a larger supercell is added in each. Unless it's noted otherwise, the r²SCAN and rev-vdW-DF2 values are VASP's, shifted by our DFT code's difference from it on single points in r²SCAN. The HSE06 value comes from the same code and supercells as its levels, with no dispersion forces. The rev-vdW-DF2 value comes from single points in VASP on r²SCAN's structures and spins, at each charge within 0.5 eV of the lowest in r²SCAN. HSE06's and rev-vdW-DF2's formation energies haven't been checked against measurements. The shift of VASP's values is 0.27 eV downwards.", "r²SCAN": {"program": "VASP, shifted towards our DFT code", "charge": 3, "energy_eV": 8.47}, "HSE06": {"program": "our DFT code", "charge": 3, "energy_eV": 8.19, "by_charge_with_fermi_level_at_valence_band_top_eV": {"+6": -7.17, "+4": -2.47, "+3": 0.02, "+2": 3.04, "+1": 6.07, "0": 9.2, "−1": 12.46, "−2": 15.87}}, "rev-vdW-DF2": {"program": "VASP, shifted towards our DFT code", "charge": 3, "energy_eV": 8.49}, "agreement": {"on_the_sign": "they agree", "spread_eV": 0.3, "spread_as_percent_of_the_mean_size": 4}}, "explaining_quantities": {"about": "These are for the first supercell, and the charges that came out stable, except those whose energy is only an estimate. Each functional relaxes from the last one's structure, and stops once it's predicted to gain under 8 meV more (16 in r²SCAN, after its first step), so distances may be a few hundredths of an Å off its own minimum, or still the last one's. One k-point can split bonds that should be equal, by as much as 6% for a soft centre in a narrow gap, and so a splitting of that size doesn't show a real distortion. A guest's move off its site may be false too. Orbitals are Kohn–Sham ones at the supercell's one k-point, which misses the band edges, and count from that functional's own valence-band top with no correction for the cell's charge, so they aren't transition levels. The nearest atoms needn't all be bonded.", "host_band_edges_on_r²SCAN's_structure_with_the_mean_potentials_aligned": {"r²SCAN": {"valence_band_top_eV": 0.0, "conduction_band_bottom_eV": 4.29}, "HSE06": {"valence_band_top_eV": -0.7, "conduction_band_bottom_eV": 4.68}}, "host_static_permittivity_in_r²SCAN_principal_values": [15.5, 19.6, 21.4], "r²SCAN": {"moments_and_shares": "within VASP's atomic spheres", "nearest_atoms_of_the_replaced_atom_Å": {"Hf": [2.04], "Zr": [2.07, 2.15], "O": [2.54]}, "by_charge": {"+6": {"nearest_atoms_Å": {"O": [1.28, 1.29, 1.3], "Zr": [2.55]}, "guest_off_its_site_Å": 2.43, "largest_move_of_a_host_atom_Å": 1.0, "the_cell's_moment_μB": 0, "highest_filled_orbital": {"eV": -0.18, "percent_on_the_guest": 0}, "lowest_empty_orbital": {"eV": 4.01, "percent_on_the_guest": 28}}, "+4": {"nearest_atoms_Å": {"O": [1.3, 1.32, 2.49], "Hf": [2.43]}, "guest_off_its_site_Å": 1.2, "largest_move_of_a_host_atom_Å": 0.95, "the_cell's_moment_μB": 0, "highest_filled_orbital": {"eV": 0.13, "percent_on_the_guest": 14}, "lowest_empty_orbital": {"eV": 2.89, "percent_on_the_guest": 32}}, "+3": {"no_atom_moved_in_this_functional": true, "nearest_atoms_Å": {"O": [1.39, 1.39], "Hf": [2.3], "Zr": [2.49]}, "guest_off_its_site_Å": 1.05, "largest_move_of_a_host_atom_Å": 0.94, "the_cell's_moment_μB": 1, "moment_on_the_guest_μB": 0.31, "highest_filled_orbital": {"eV": 1.8, "percent_on_the_guest": 32}, "lowest_empty_orbital": {"eV": 3.34, "percent_on_the_guest": 26}}, "+1": {"no_atom_moved_in_this_functional": true, "nearest_atoms_Å": {"O": [1.42], "Hf": [2.22], "Zr": [2.3, 2.4]}, "guest_off_its_site_Å": 0.98, "largest_move_of_a_host_atom_Å": 0.59, "the_cell's_moment_μB": 1, "moment_on_the_guest_μB": 0.36, "highest_filled_orbital": {"eV": 2.05, "percent_on_the_guest": 33}, "lowest_empty_orbital": {"eV": 3.29, "percent_on_the_guest": 30}}, "0": {"is_settled": false, "no_atom_moved_in_this_functional": true, "nearest_atoms_Å": {"Hf": [2.15], "Zr": [2.18, 2.33], "O": [2.6]}, "guest_off_its_site_Å": 0.23, "largest_move_of_a_host_atom_Å": 0.15, "the_cell's_moment_μB": 2, "moment_on_the_guest_μB": 0.74, "highest_filled_orbital": {"eV": 1.25, "percent_on_the_guest": 37}, "lowest_empty_orbital": {"eV": 2.85, "percent_on_the_guest": 38}}, "-1": {"no_atom_moved_in_this_functional": true, "nearest_atoms_Å": {"Hf": [2.1], "Zr": [2.1, 2.2], "O": [2.67]}, "guest_off_its_site_Å": 0.25, "largest_move_of_a_host_atom_Å": 0.25, "the_cell's_moment_μB": 1, "moment_on_the_guest_μB": 0.33, "highest_filled_orbital": {"eV": 1.86, "percent_on_the_guest": 40}, "lowest_empty_orbital": {"eV": 3.01, "percent_on_the_guest": 29}}, "-2": {"no_atom_moved_in_this_functional": true, "nearest_atoms_Å": {"Hf": [2.03], "Zr": [2.04, 2.08], "O": [2.68]}, "guest_off_its_site_Å": 0.26, "largest_move_of_a_host_atom_Å": 0.25, "the_cell's_moment_μB": 0, "highest_filled_orbital": {"eV": 1.97, "percent_on_the_guest": 35}, "lowest_empty_orbital": {"eV": 4.51, "percent_on_the_guest": 0}}}}, "HSE06": {"moments_and_shares": "Hirshfeld's and Voronoi's, in our DFT code", "nearest_atoms_of_the_replaced_atom_Å": {"Hf": [2.05], "Zr": [2.06, 2.14], "O": [2.53]}, "by_charge": {"+6": {"nearest_atoms_Å": {"O": [1.27, 1.27, 1.29], "Zr": [2.54]}, "guest_off_its_site_Å": 2.44, "largest_move_of_a_host_atom_Å": 0.99, "the_cell's_moment_μB": 0, "highest_filled_orbital": {"eV": -0.17, "percent_on_the_guest": 0}, "lowest_empty_orbital": {"eV": 5.3, "percent_on_the_guest": 22}}, "+4": {"nearest_atoms_Å": {"O": [1.3, 1.3, 2.49], "Hf": [2.44]}, "guest_off_its_site_Å": 1.19, "largest_move_of_a_host_atom_Å": 0.96, "the_cell's_moment_μB": 0, "highest_filled_orbital": {"eV": 0.26, "percent_on_the_guest": 26}, "lowest_empty_orbital": {"eV": 4.14, "percent_on_the_guest": 37}}, "+3": {"nearest_atoms_Å": {"O": [1.38, 1.4], "Hf": [2.31], "Zr": [2.49]}, "guest_off_its_site_Å": 1.03, "largest_move_of_a_host_atom_Å": 0.94, "the_cell's_moment_μB": 1, "moment_on_the_guest_μB": 0.42, "highest_filled_orbital": {"eV": 2.11, "percent_on_the_guest": 42}, "lowest_empty_orbital": {"eV": 4.46, "percent_on_the_guest": 36}}, "+2": {"nearest_atoms_Å": {"O": [1.44, 1.5], "Zr": [2.49, 2.51]}, "guest_off_its_site_Å": 1.27, "largest_move_of_a_host_atom_Å": 0.69, "the_cell's_moment_μB": 0, "highest_filled_orbital": {"eV": 2.21, "percent_on_the_guest": 42}, "lowest_empty_orbital": {"eV": 5.56, "percent_on_the_guest": 2}}, "+1": {"nearest_atoms_Å": {"O": [1.4], "Hf": [2.22], "Zr": [2.28, 2.4]}, "guest_off_its_site_Å": 0.97, "largest_move_of_a_host_atom_Å": 0.6, "the_cell's_moment_μB": 1, "moment_on_the_guest_μB": 0.51, "highest_filled_orbital": {"eV": 2.34, "percent_on_the_guest": 47}, "lowest_empty_orbital": {"eV": 4.34, "percent_on_the_guest": 43}}, "0": {"nearest_atoms_Å": {"O": [1.53], "Hf": [2.19], "Zr": [2.2, 2.22]}, "guest_off_its_site_Å": 0.92, "largest_move_of_a_host_atom_Å": 0.5, "the_cell's_moment_μB": 0, "highest_filled_orbital": {"eV": 2.21, "percent_on_the_guest": 50}, "lowest_empty_orbital": {"eV": 5.68, "percent_on_the_guest": 3}}, "-1": {"nearest_atoms_Å": {"Zr": [2.1, 2.19], "Hf": [2.1], "O": [2.66]}, "guest_off_its_site_Å": 0.24, "largest_move_of_a_host_atom_Å": 0.26, "the_cell's_moment_μB": 1, "moment_on_the_guest_μB": 0.55, "highest_filled_orbital": {"eV": 2.13, "percent_on_the_guest": 56}, "lowest_empty_orbital": {"eV": 4.08, "percent_on_the_guest": 46}}, "-2": {"nearest_atoms_Å": {"Zr": [2.02, 2.06], "Hf": [2.02], "O": [2.67]}, "guest_off_its_site_Å": 0.26, "largest_move_of_a_host_atom_Å": 0.25, "the_cell's_moment_μB": 0, "highest_filled_orbital": {"eV": 2.2, "percent_on_the_guest": 52}, "lowest_empty_orbital": {"eV": 5.67, "percent_on_the_guest": 1}}}}, "DD-RSH-CAM": {"moments_and_shares": "Hirshfeld's and Voronoi's, in our DFT code", "nearest_atoms_of_the_replaced_atom_Å": {"Hf": [2.05], "Zr": [2.06, 2.13], "O": [2.53]}, "by_charge": {"+6": {"nearest_atoms_Å": {"O": [1.26, 1.26, 1.27], "Zr": [2.52]}, "guest_off_its_site_Å": 2.48, "largest_move_of_a_host_atom_Å": 0.96, "the_cell's_moment_μB": 0, "highest_filled_orbital": {"eV": -0.17, "percent_on_the_guest": 0}, "lowest_empty_orbital": {"eV": 6.47, "percent_on_the_guest": 1}}, "+4": {"nearest_atoms_Å": {"O": [1.28, 1.28, 2.48], "Hf": [2.48]}, "guest_off_its_site_Å": 1.14, "largest_move_of_a_host_atom_Å": 1.02, "the_cell's_moment_μB": 0, "highest_filled_orbital": {"eV": 0.5, "percent_on_the_guest": 32}, "lowest_empty_orbital": {"eV": 5.37, "percent_on_the_guest": 35}}, "+3": {"nearest_atoms_Å": {"O": [1.36, 1.4], "Hf": [2.32], "Zr": [2.47]}, "guest_off_its_site_Å": 1.0, "largest_move_of_a_host_atom_Å": 1.0, "the_cell's_moment_μB": 1, "moment_on_the_guest_μB": 0.43, "highest_filled_orbital": {"eV": 2.33, "percent_on_the_guest": 43}, "lowest_empty_orbital": {"eV": 5.56, "percent_on_the_guest": 36}}, "+1": {"nearest_atoms_Å": {"O": [1.4], "Hf": [2.23], "Zr": [2.29, 2.41]}, "guest_off_its_site_Å": 0.94, "largest_move_of_a_host_atom_Å": 0.62, "the_cell's_moment_μB": 1, "moment_on_the_guest_μB": 0.52, "highest_filled_orbital": {"eV": 2.68, "percent_on_the_guest": 49}, "lowest_empty_orbital": {"eV": 5.46, "percent_on_the_guest": 42}}, "0": {"nearest_atoms_Å": {"O": [1.53], "Hf": [2.2], "Zr": [2.2, 2.23]}, "guest_off_its_site_Å": 0.89, "largest_move_of_a_host_atom_Å": 0.52, "the_cell's_moment_μB": 0, "highest_filled_orbital": {"eV": 2.56, "percent_on_the_guest": 51}, "lowest_empty_orbital": {"eV": 6.76, "percent_on_the_guest": 3}}, "-1": {"nearest_atoms_Å": {"Zr": [2.1, 2.19], "Hf": [2.11], "O": [2.65]}, "guest_off_its_site_Å": 0.23, "largest_move_of_a_host_atom_Å": 0.26, "the_cell's_moment_μB": 1, "moment_on_the_guest_μB": 0.56, "highest_filled_orbital": {"eV": 2.55, "percent_on_the_guest": 57}, "lowest_empty_orbital": {"eV": 5.22, "percent_on_the_guest": 45}}, "-2": {"nearest_atoms_Å": {"Zr": [2.03, 2.06], "Hf": [2.03], "O": [2.66]}, "guest_off_its_site_Å": 0.25, "largest_move_of_a_host_atom_Å": 0.25, "the_cell's_moment_μB": 0, "highest_filled_orbital": {"eV": 2.62, "percent_on_the_guest": 53}, "lowest_empty_orbital": {"eV": 6.75, "percent_on_the_guest": 1}}}}}, "structure": {"host": {"relaxed_in": "r²SCAN", "relaxed_by": "our DFT code", "cell": {"a": 5.133, "b": 5.204, "c": 5.312, "alpha": 89.89, "beta": 80.57, "gamma": 89.85}, "sites": [["Hf", "2i", 0.2229, 0.4587, 0.2084], ["Zr", "2i", 0.2246, 0.0427, 0.7095], ["O", "2i", 0.0505, 0.7554, 0.9784], ["O", "2i", 0.052, 0.7403, 0.4782], ["O", "2i", 0.4289, 0.167, 0.3435], ["O", "2i", 0.4318, 0.3345, 0.8447]], "starting_structure": "an ordered model of a disordered alloy, made by putting other elements into a structure from the Materials Project or the Crystallography Open Database and relaxing it with the learned potential PET-OMat"}, "defect_in_r²SCAN": {"supercell_vectors_Å": [[-6.006, 5.199, -5.218], [-6.042, -5.209, -5.214], [-3.35, 0.023, 10.493]], "the_16_nearest_atoms_from_the_guest_by_charge_Å": {"+6": [["O", 0.07, -0.52, -1.17], ["O", -0.38, 1.23, 0.11], ["O", 0.26, -0.75, 1.03], ["Zr", -2.11, 0.52, -1.33], ["O", -2.38, -0.95, 0.2], ["Hf", 1.4, -2.32, -0.83], ["O", 2.37, 1.53, 0.46], ["Zr", 2.07, 0.09, 1.96], ["O", 2.76, -1.09, 0.27], ["O", -0.41, -3.06, -0.38], ["O", 1.82, 1.6, -2.14], ["O", -0.92, 1.25, -2.84], ["Hf", -1.39, -2.54, 1.46], ["O", -2.86, 1.69, 0.32], ["O", 2.24, -1.1, -2.39], ["Hf", 1.39, 3.11, -0.79]], "+4": [["O", 0.22, 1.06, -0.72], ["O", 0.0, 0.09, 1.31], ["Hf", -1.99, 0.57, -1.28], ["O", 2.42, -0.47, 0.39], ["Zr", -1.31, -1.81, 1.43], ["Zr", 1.4, -2.13, -0.82], ["O", -2.72, -0.57, 0.34], ["Hf", 1.92, 1.05, 1.82], ["O", 0.52, -2.6, 1.1], ["O", -0.85, -0.15, -2.84], ["O", 1.92, -0.63, -2.21], ["O", -2.3, 1.98, 0.22], ["O", 0.74, 2.69, 1.29], ["Zr", 1.38, 3.25, -0.67], ["O", 2.97, 2.02, 0.23], ["Hf", 0.87, 0.85, -3.42]], "+3": [["O", 0.21, 1.17, -0.72], ["O", -0.01, 0.17, 1.38], ["Hf", -1.94, 0.67, -1.05], ["Zr", 1.36, -1.99, -0.62], ["O", 2.46, -0.38, 0.58], ["Zr", -1.31, -1.65, 1.57], ["O", 1.94, -0.52, -2.03], ["O", 0.5, -2.51, 1.28], ["O", -0.89, -0.05, -2.73], ["O", -2.79, -0.45, 0.55], ["Hf", 1.86, 1.12, 1.95], ["O", -2.31, 2.1, 0.41], ["O", 0.69, 2.76, 1.43], ["Hf", 0.83, 0.96, -3.19], ["Zr", 1.34, 3.32, -0.51], ["O", 2.93, 2.12, 0.39]], "+1": [["O", 0.14, 0.19, 1.4], ["Hf", -1.51, 0.93, -1.33], ["Zr", -1.18, -1.48, 1.3], ["Zr", 1.39, -1.76, -0.86], ["O", 2.59, -0.18, 0.29], ["O", -2.63, -0.22, 0.27], ["O", 0.62, -2.47, 1.0], ["O", 0.12, 2.16, -1.78], ["Hf", 1.93, 1.34, 1.61], ["O", 0.71, 2.83, 0.97], ["O", -0.64, 0.05, -3.02], ["O", 2.06, -0.26, -2.3], ["O", -2.16, 2.35, 0.08], ["O", 0.13, -3.15, -1.67], ["O", -2.06, -0.27, 2.91], ["O", -2.17, -2.89, 0.05]], "0, not settled": [["Hf", -1.23, 1.68, -0.51], ["Zr", 1.89, -1.09, -0.06], ["Zr", -0.65, -0.61, 2.15], ["O", -2.25, 0.58, 1.17], ["O", -0.44, 1.03, -2.47], ["O", 1.09, -1.67, 1.88], ["O", 0.64, -2.6, -0.75], ["O", 0.59, 2.63, -0.76], ["O", 2.45, 0.46, -1.48], ["O", -1.75, -2.15, 0.94], ["O", 0.52, 0.95, 2.82], ["O", -2.74, 0.49, -1.47], ["O", 2.89, 0.54, 1.14], ["O", -2.21, -2.07, -1.67], ["Zr", -3.34, -1.02, -0.04], ["Zr", -1.55, -0.58, -3.08]], "-1": [["Hf", -1.13, 1.68, -0.54], ["Zr", 1.86, -0.98, -0.11], ["Zr", -0.56, -0.49, 2.07], ["O", -2.32, 0.65, 1.14], ["O", 1.17, -1.59, 1.87], ["O", 0.7, -2.58, -0.77], ["O", -1.72, -2.1, 0.9], ["O", 0.66, 2.67, -0.79], ["O", -0.43, 1.17, -2.59], ["O", 2.51, 0.54, -1.54], ["O", 0.58, 1.05, 2.79], ["O", -2.68, 0.56, -1.52], ["O", 2.93, 0.62, 1.1], ["Zr", -3.27, -0.93, -0.07], ["O", -2.16, -2.0, -1.72], ["Zr", -1.48, -0.49, -3.12]], "-2": [["Hf", -1.05, 1.65, -0.56], ["Zr", 1.81, -0.92, -0.12], ["Zr", -0.52, -0.47, 1.96], ["O", -2.34, 0.67, 1.13], ["O", 1.2, -1.58, 1.85], ["O", 0.75, -2.61, -0.81], ["O", -0.38, 1.17, -2.61], ["O", -1.72, -2.15, 0.9], ["O", 0.7, 2.74, -0.86], ["O", 2.55, 0.57, -1.57], ["O", 0.62, 1.06, 2.81], ["O", -2.65, 0.57, -1.55], ["O", 2.98, 0.64, 1.08], ["Zr", -3.2, -0.91, -0.09], ["O", -2.12, -2.0, -1.74], ["Zr", -1.44, -0.48, -3.14]]}}}, "notes": {"on all the methods": ["Charges from +6 to −2 were calculated, in a supercell of 72 atoms whose images lie 9.5 Å apart. There, at one mean-value k-point, away from Γ, VASP relaxed 313 defect structures with PBEsol, and then, with r²SCAN, the best at each charge that the defect held. A relaxation stops, often at its first step in the second functional, once it is predicted to gain under 4 meV more in the first or 8 meV in the second (16 after its first step), and that gain is counted. One that runs out of steps may have up to 50 meV left. The size correction (after Kumagai and Oba) uses a static permittivity of 16 to 21 by axis. Of the structures in PBEsol, 72 began from random distortions on the reported site, at charges of +6, +4, +3, +2, +1, 0, −1 and −2. Where PBEsol left other forms near the best there, the lowest few were relaxed in r²SCAN too. Last, 14 in PBEsol began from the best structure of a nearby charge. That stage, with its finds carried to nearby charges, lowered the first supercell's own state by 1.05 eV at +6 and 0.47 eV at +5. Since the first supercell's size can decide between close structures, two more of them, at charges of +2 and +1, were relaxed in r²SCAN in a larger one too. No clearly lower state came of that. Each of three sites of O had its own search through the charges. The numbers here are for the site O3, on which the defect costs least in r²SCAN, to within 0.05 eV, at a charge of +3. Of the four sites that O has, only three were calculated.", "The levels on the other sites are only for information, and are from r²SCAN's energies in the first supercell, counted from HSE06's valence-band top. On O1 it costs 0.58 eV more in mid-gap, and has (+6/+4) at 1.72 eV; (+4/+3) at 2.43 eV; (+3/+1) at 2.66 eV; (+1/−1) at 2.72 eV; (−1/−2) at 2.89 eV. On O2 it costs 0.43 eV more in mid-gap, and has (+6/+4) at 1.93 eV; (+4/+3) at 2.36 eV; (+3/+1) at 2.73 eV; (+1/−1) at 2.77 eV; (−1/−2) at 2.92 eV.", "Only the nearest neighbours are listed, so longer bonds may be left out.", "An element's sites are numbered in the order in which the structure lists them.", "Every value leaves out spin–orbit coupling, which in r²SCAN hardly changes the host's gap.", "The host was relaxed with its symmetry kept. On a coarser k-mesh that both codes took, VASP's gap with the supercell's PAW files differs from our DFT code's in HSE06 by −0.027 eV (−0.5%), and in DD-RSH-CAM by −0.047 eV (−0.7%). The conduction-band bottom is set by our DFT code's gap, so depths below it from VASP's cells would change by as much against VASP's own.", "DD-RSH-CAM's share of exact exchange comes from the electronic permittivity in r²SCAN, and wasn't made self-consistent. Fitted to the screening in the random-phase approximation on r²SCAN's bands, its inverse range is 1.49 Å⁻¹.", "The search can still miss a lower structure. In 91 settled defects of a random sample, twelve further random starting structures at each charge that they held lowered the least energy at some Fermi level by over 0.1 eV in 11, in r²SCAN's first supercell. The median of those falls was 0.4 eV (17% of the gap), and the largest 1.9 eV. Counting unstable charges too, 27 of 424 states fell by over 0.1 eV. This record's values include no such further random structures.", "At a charge of +5, the stage with random starts replaced the search's earlier state, for a gain of under 0.5 eV. That earlier state didn't go on to any larger supercell or hybrid, where it could be the lower. ", "To scale any error here, 0.1 eV is 1.9% of this crystal's gap in HSE06. The tests and other runs of ours that the methods' notes cite mostly used earlier builds of the programs."], "on r²SCAN": ["Aligned by the mean electrostatic potential, HSE06's valence-band top lies 0.70 eV below r²SCAN's, and its conduction-band bottom 0.39 eV above r²SCAN's, whose gap is 4.29 eV with the supercell's settings. Unless it is said below, a deep level stays put while those edges move, so its depth changes by that edge's shift.", "With r²SCAN, VASP also relaxed the states that are stable or nearly so in a larger supercell, of 144 atoms whose images lie 12.4 Å apart, and corrected them likewise. That changed their energies by +0.39 eV at +6, +0.25 eV at +5, +0.09 eV at +4, +0.03 eV at +3, +0.02 eV at +2, +0.04 eV at +1, −0.02 eV at 0, 0.00 eV at −1 and −0.01 eV at −2. The results include those changes, while the structures and the relaxation that follows a capture are the first cell's. Any other charge takes the change of the nearest one that was repeated. Counting from the valence-band top, the first cell alone gave (+6/+4) at 2.20 eV; (+4/+3) at 2.37 eV; (+3/+1) at 2.85 eV; (+1/0) at 3.03 eV; (0/−1) at 3.04 eV; (−1/−2) at 3.39 eV. A still larger cell might move (+6/+4) by up to as much again, either way.", "The level (+6/+4) takes more than one electron at once (negative U), and there the charge +5 lies 0.58 eV higher. The level (+3/+1) takes more than one electron at once, but there the charge +2 lies 0.05 eV higher, so near that a negative U isn't shown.", "At a charge of −2, it has 1 Hf at 2.03 Å and 2 Zr at 2.04 to 2.08 Å, where O had 1 Hf at 2.04 Å and 2 Zr at 2.06 to 2.15 Å, and lies 0.3 Å off the site. At a charge of −1, with one unpaired electron and 58% of the atoms' spin on one C, it has 1 Hf at 2.10 Å and 2 Zr at 2.10 to 2.20 Å, where O had 1 Hf at 2.04 Å and 2 Zr at 2.06 to 2.15 Å. At a charge of 0, with two unpaired electrons and 63% of the atoms' spin on one C, it has 1 Hf at 2.15 Å, 2 Zr at 2.18 to 2.33 Å and 1 O at 2.60 Å, where O had 1 Hf at 2.04 Å, 2 Zr at 2.06 to 2.15 Å and 1 O at 2.54 Å. At a charge of +1, with one unpaired electron and 53% of the atoms' spin on one C, it has 1 O at 1.42 Å, 1 Hf at 2.22 Å and 1 Zr at 2.30 Å, where O had 1 Hf at 2.04 Å and 2 Zr at 2.06 to 2.15 Å (of which 1 Zr is now 2.40 Å away), and lies 1.0 Å off the site. At a charge of +3, with one unpaired electron and 43% of the atoms' spin on one C, it has 2 O at 1.39 Å, where O had 1 Hf at 2.04 Å and 2 Zr at 2.06 to 2.15 Å (of which 1 Hf is now 2.30 Å away and 2 Zr are now 2.49 to 2.63 Å away), and lies 1.0 Å off the site, and 2 O atoms have moved 0.8 to 0.9 Å towards the defect's site.", "At a charge of +2 it or the atoms near it can rearrange, but the best such structure that was found misses being stable by 0.05 eV where it comes nearest: it has 2 O at 1.45 to 1.50 Å, where O had 1 Hf at 2.04 Å and 2 Zr at 2.06 to 2.15 Å (of which 1 Hf is now 2.57 Å away and 2 Zr are now 2.49 to 2.52 Å away), and lies 1.3 Å off the site.", "At a charge of +1 the defect can capture a hole from the valence-band top, which frees 2.81 eV. The atoms then rearrange, by 10.7 amu^½ Å in mass-weighted distance, and give 1.51 eV to phonons, so the emission peaks at 1.30 eV. Of that relaxation, 0.38 eV is the correction for the cell's size, mostly for the ions' polarisation beyond it. The motion and its forces are only those within the cell. An atom moves by 1.5 Å or more, even to the nearest copy of the final structure. Any error in HSE06's gap passes into these energies. So this capture's relaxation probably includes a step from one well to another, which one pair of parabolas doesn't describe, and no phonon energy, Huang–Rhys factor, barrier or width is given. This capture is at the level (+2/+1), 2.81 eV above the valence-band top and 2.57 eV below the conduction-band bottom. That isn't among the levels above, since the state at a charge of +2 misses being stable by 0.05 eV where it comes nearest. In that state, it has 2 O at 1.45 to 1.50 Å, where O had 1 Hf at 2.04 Å and 2 Zr at 2.06 to 2.15 Å (of which 1 Hf is now 2.57 Å away and 2 Zr are now 2.49 to 2.52 Å away), and lies 1.3 Å off the site. The hole is taken from its band's edge, though by this method it first traps itself in this crystal, by 0.35 eV, which would lower the zero-phonon line by as much. In our tests of an earlier version of this method in GaN, emission peaks were 0.15 to 0.9 eV too low, or 4 to 26% of its gap.", "The spin isn't settled, since in the first supercell, with no unpaired electrons the charge of 0 lies only about 0.10 eV higher than with two. At a charge of +6 the correction for the cell's size is 3.5 eV. It takes the charge as a point, and hasn't been tested here at so high a charge, so what rests on that state is less sure than usual.", "O₂ is taken as no richer than at 1000 K and 1 bar, and all else is at 0 K. With the Fermi level less than 1.77 eV above the valence-band top its energy is below zero, so it would form until it had pushed the Fermi level back.", "The size correction reaches 3.5 eV in the first supercell, so the energy at a charge of +6, +5 and +4 is less sure. The charge 0 is stable by only 0.04 eV, which is within this method's error, so it may not be stable at all. Its structure at a charge of +6 and +4 isn't described here, and may differ by bonds that are broken or made. HSE06 often makes so wide a gap too narrow, by a few tenths of an eV or, in the widest, by over 2 eV, so levels may lie further from one edge or both than is given, and one just inside the true gap may be missed. The edges' error also passes into the formation energies of charged states, and of those with a shallow or localised carrier.", "The chemical potentials rest on energies at 0 K in r²SCAN, by our DFT code, of the elements, the host and any competing phases, each relaxed within its symmetry and searched for lower magnetic states in small cells. Those phases were picked from lists of known and predicted crystals by earlier calculations and learned potentials' estimates, so one may have been missed. Unmeasured cells that seem to be only the host with a little of the guest weren't counted."], "on HSE06": ["Our DFT code then relaxed the perfect cell and ten of the defect's structures in HSE06, on the same lattice. The perfect cell's atoms moved by up to 0.02 Å, which gained 0.10 eV, and the defect's structures were given the same moves beforehand. The valence-band top and the gap of 5.45 eV are HSE06's by our DFT code for the crystal's own cell, whose atoms were relaxed likewise, but on a k-mesh and with its symmetry kept. That widened the gap by 0.07 eV.", "At each structure's end our DFT code searched for a lower electronic state, with the net spin free. The atoms were held in that search, so it can miss a state that is lower only once they have moved. For the states that count it found none more than 0.03 eV lower.", "With r²SCAN, VASP also relaxed the states that are stable or nearly so in a larger supercell, of 144 atoms whose images lie 12.4 Å apart, and corrected them likewise. That changed their energies by +0.39 eV at +6, +0.25 eV at +5, +0.09 eV at +4, +0.03 eV at +3, +0.02 eV at +2, +0.04 eV at +1, −0.02 eV at 0, 0.00 eV at −1 and −0.01 eV at −2. HSE06 wasn't run in that cell, and its energies at those charges are given the same changes. A still larger cell might move a level by up to as much again, either way. Any other charge takes the change of the nearest one that was repeated.", "As the Fermi level rises through the gap, the defect's charge goes from +6 to +4, then +3, then +2, then +1, then 0, then −1, then −2. (+6/+4) lies 2.35 eV above the valence-band top and 3.10 eV below the conduction-band bottom.", "Counting from the valence-band top, the study from r²SCAN's energies, in HSE06's gap of 5.38 eV on r²SCAN's structure, has (+6/+4) at 2.05 eV; (+4/+3) at 2.30 eV; (+3/+1) at 2.86 eV; (+1/0) at 2.97 eV; (0/−1) at 3.06 eV; (−1/−2) at 3.39 eV.", "At a charge of −2, it has 1 Hf at 2.02 Å and 2 Zr at 2.02 to 2.06 Å, where O had 1 Hf at 2.05 Å and 2 Zr at 2.05 to 2.14 Å, and lies 0.3 Å off the site. At a charge of −1, with one unpaired electron and 55% of the atoms' spin on one C, it has 1 Hf at 2.10 Å and 2 Zr at 2.10 to 2.19 Å, where O had 1 Hf at 2.05 Å and 2 Zr at 2.05 to 2.14 Å. At a charge of 0, it has 1 O at 1.53 Å, 1 Hf at 2.19 Å and 2 Zr at 2.21 Å, where O had 1 Hf at 2.05 Å and 2 Zr at 2.05 to 2.14 Å, and lies 0.9 Å off the site. At a charge of +1, with one unpaired electron and 51% of the atoms' spin on one C, it has 1 O at 1.40 Å, 1 Hf at 2.22 Å and 1 Zr at 2.28 Å, where O had 1 Hf at 2.05 Å and 2 Zr at 2.05 to 2.14 Å (of which 1 Zr is now 2.40 Å away), and lies 1.0 Å off the site. At a charge of +2, it has 2 O at 1.44 to 1.50 Å, where O had 1 Hf at 2.05 Å and 2 Zr at 2.05 to 2.14 Å (of which 1 Hf is now 2.56 Å away and 2 Zr are now 2.50 Å away), and lies 1.3 Å off the site.", "The defect's own relaxation in HSE06 gained 0.06 eV at +6, 0.03 eV at +5, 0.04 eV at +4, 0.01 eV at +3, 0.01 eV at +2, 0.01 eV at +1, 0.01 eV at 0, 0.01 eV at −1 and 0.01 eV at −2.", "Of that relaxation, 0.31 eV is the correction for the cell's size, mostly for the ions' polarisation beyond it. The motion and its forces are only those within the cell. By the forces that set off that motion, the phonons' mean energy is 90 meV, and so the Huang–Rhys factor is 13. That makes the band 0.75 eV wide at half its height in the cold, and 0.78 eV at 300 K. The two states' parabolas cross 0.72 eV up, which is the classical barrier to capture without light. Any error in HSE06's gap passes into these energies. Stiff modes rule the phonons' mean energy, so the Huang–Rhys factor is a lower bound. This hybrid's light, as it's calculated here, wasn't checked against measurement.", "At a charge of +6 the correction for the cell's size is 3.5 eV. It takes the charge as a point, and hasn't been tested here at so high a charge, so what rests on that state is less sure than usual.", "The charges +2, +1, 0 and −1 are stable by 0.08 eV at most, which is within this method's error, so they may not all be stable. HSE06 often makes so wide a gap too narrow, by a few tenths of an eV or, in the widest, by over 2 eV, so levels may lie further from one edge or both than is given, and one just inside the true gap may be missed."], "on DD-RSH-CAM": ["Our DFT code then relaxed the perfect cell and ten of the defect's structures in DD-RSH-CAM, on the same lattice. The perfect cell's atoms moved by up to 0.06 Å, which gained 0.20 eV, and the defect's structures were given the same moves beforehand. The valence-band top and the gap of 6.53 eV are DD-RSH-CAM's by our DFT code for the crystal's own cell, whose atoms were relaxed likewise, but on a k-mesh and with its symmetry kept. That widened the gap by 0.14 eV. DD-RSH-CAM's share of exact exchange falls from 100% at short range to 21% at long range, which is the inverse of the crystal's electronic permittivity, and is half way between at 0.3 Å. Where a band edge is made of d levels whose shell isn't full, DD-RSH-CAM's gap can be far too wide: by 1 to 3 eV in the monoxides from MnO to NiO (Liu et al., 2020, J. Phys.: Condens. Matter 32, 015502). In our tests it is 0.7 eV too wide in TiO₂, whose shell is empty, and in LiCoO₂, whose cobalt has no moment, it is 6.5 eV where HSE06 gives 4.2.", "At each structure's end our DFT code searched for a lower electronic state, with the net spin free. The atoms were held in that search, so it can miss a state that is lower only once they have moved. For the states that count it found none more than 0.03 eV lower.", "With r²SCAN, VASP also relaxed the states that are stable or nearly so in a larger supercell, of 144 atoms whose images lie 12.4 Å apart, and corrected them likewise. That changed their energies by +0.39 eV at +6, +0.25 eV at +5, +0.09 eV at +4, +0.03 eV at +3, +0.02 eV at +2, +0.04 eV at +1, −0.02 eV at 0, 0.00 eV at −1 and −0.01 eV at −2. DD-RSH-CAM wasn't run in that cell, and its energies at those charges are given the same changes. A still larger cell might move a level by up to as much again, either way. Any other charge takes the change of the nearest one that was repeated.", "As the Fermi level rises through the gap, the defect's charge goes from +6 to +4, then +3, then +1, then 0, then −1, then −2. (+6/+4) lies 3.19 eV above the valence-band top and 3.33 eV below the conduction-band bottom. It takes more than one electron at once (negative U), and there the charge +5 lies 0.53 eV higher. (+4/+3) lies 3.26 eV above the valence-band top and 3.27 eV below the conduction-band bottom. (+3/+1) lies 3.71 eV above the valence-band top and 2.82 eV below the conduction-band bottom. It takes more than one electron at once, but there the charge +2 lies 0.01 eV higher, so near that a negative U isn't shown. (+1/0) lies 3.87 eV above the valence-band top and 2.65 eV below the conduction-band bottom. (0/−1) lies 3.98 eV above the valence-band top and 2.55 eV below the conduction-band bottom. (−1/−2) lies 4.14 eV above the valence-band top and 2.39 eV below the conduction-band bottom.", "Counting from the valence-band top, the study from r²SCAN's energies, in HSE06's gap of 5.4 eV, has (+6/+4) at 2.05 eV; (+4/+3) at 2.30 eV; (+3/+1) at 2.86 eV; (+1/0) at 2.97 eV; (0/−1) at 3.06 eV; (−1/−2) at 3.39 eV. That puts (+6/+4) 3.33 eV, (+4/+3) 3.07 eV, (+3/+1) 2.52 eV, (+1/0) 2.41 eV, (0/−1) 2.32 eV and (−1/−2) 1.99 eV below HSE06's conduction-band bottom.", "At a charge of −2, it has 1 Hf at 2.03 Å and 2 Zr at 2.03 to 2.06 Å, where O had 1 Hf at 2.05 Å and 2 Zr at 2.05 to 2.13 Å. At a charge of −1, with one unpaired electron and 56% of the atoms' spin on one C, it has 2 Zr at 2.10 to 2.19 Å and 1 Hf at 2.11 Å, where O had 1 Hf at 2.05 Å and 2 Zr at 2.05 to 2.13 Å. At a charge of 0, it has 1 O at 1.53 Å, 1 Hf at 2.20 Å and 2 Zr at 2.21 Å, where O had 1 Hf at 2.05 Å and 2 Zr at 2.05 to 2.13 Å, and lies 0.9 Å off the site. At a charge of +1, with one unpaired electron and 51% of the atoms' spin on one C, it has 1 O at 1.40 Å, 1 Hf at 2.23 Å and 1 Zr at 2.29 Å, where O had 1 Hf at 2.05 Å and 2 Zr at 2.05 to 2.13 Å (of which 1 Zr is now 2.41 Å away), and lies 0.9 Å off the site. At a charge of +3, with one unpaired electron and 43% of the atoms' spin on one C, it has 2 O at 1.36 to 1.40 Å, where O had 1 Hf at 2.05 Å and 2 Zr at 2.05 to 2.13 Å (of which 1 Hf is now 2.32 Å away and 2 Zr are now 2.47 to 2.64 Å away), and lies 1.0 Å off the site, and 2 O atoms have moved 0.8 to 1.0 Å towards the defect's site.", "At a charge of +2 it can rearrange, but the best such structure that was found misses being stable by 0.01 eV where it comes nearest: it has 2 O at 1.44 to 1.50 Å, where O had 1 Hf at 2.05 Å and 2 Zr at 2.05 to 2.13 Å (of which 1 Hf is now 2.55 Å away and 2 Zr are now 2.49 to 2.52 Å away), and lies 1.3 Å off the site.", "The defect's own relaxation in DD-RSH-CAM gained 0.35 eV at +6, 0.25 eV at +5, 0.23 eV at +4, 0.10 eV at +3, 0.07 eV at +2, 0.02 eV at +1, 0.03 eV at 0, 0.01 eV at −1 and 0.01 eV at −2.", "At a charge of +4 the defect can capture an electron from the conduction-band bottom, which frees 3.27 eV. The atoms then move, by 2.7 amu^½ Å in mass-weighted distance, and give 1.26 eV to phonons, so the emission peaks at 2.01 eV. Of that relaxation, 0.31 eV is the correction for the cell's size, mostly for the ions' polarisation beyond it. The motion and its forces are only those within the cell. By the forces that set off that motion, the phonons' mean energy is 98 meV, and so the Huang–Rhys factor is 13. That makes the band 0.83 eV wide at half its height in the cold, and 0.85 eV at 300 K. The two states' parabolas cross 0.80 eV up, which is the classical barrier to capture without light. Any error in DD-RSH-CAM's gap passes into these energies. Stiff modes rule the phonons' mean energy, so the Huang–Rhys factor is a lower bound. This hybrid's light, as it's calculated here, wasn't checked against measurement.", "At a charge of +6 the correction for the cell's size is 3.5 eV. It takes the charge as a point, and hasn't been tested here at so high a charge, so what rests on that state is less sure than usual.", "The charges 0 and −1 are stable by 0.08 eV at most, which is within this method's error, so they may not all be stable."]}, "run_times": ["HSE06 single point, with a search for lower states, in our DFT code, 2 runs (72 atoms): 983 to 1,238 s each on 8 vCPUs (Intel Xeon).", "HSE06 relaxation, with a search for lower states, in our DFT code, 11 runs (72 atoms): 679 to 2,790 s each on 8 vCPUs (AMD EPYC, Intel Xeon).", "HSE06 band edges of the host in our DFT code (12 atoms): 26 s on 16 vCPUs (AMD EPYC).", "HSE06 relaxation of the host's own cell in our DFT code (12 atoms): 180 s on 8 vCPUs (Intel Xeon).", "HSE06 band edges of the host in our DFT code (12 atoms): 40 s on 8 vCPUs (AMD EPYC).", "DD-RSH-CAM single point, with a search for lower states, in our DFT code, 2 runs (72 atoms): 619 to 893 s each on 8 vCPUs (AMD EPYC).", "DD-RSH-CAM relaxation, with a search for lower states, in our DFT code, 11 runs (72 atoms): 1,312 to 5,591 s each on 8 vCPUs (AMD EPYC, Intel Xeon).", "DD-RSH-CAM band edges of the host in our DFT code (12 atoms): 32 s on 16 vCPUs (AMD EPYC).", "DD-RSH-CAM relaxation of the host's own cell in our DFT code (12 atoms): 278 s on 8 vCPUs (Intel Xeon).", "DD-RSH-CAM band edges of the host in our DFT code (12 atoms): 132 s on 8 vCPUs (AMD EPYC).", "HSE06 single point of a reference in our DFT code, 2 runs (2 to 4 atoms): 10 to 24 s each on 8 vCPUs (AMD EPYC).", "r²SCAN single point, with a search for lower states, in our DFT code, 8 runs (72 atoms): 48 to 222 s each on 8 vCPUs (AMD EPYC, Intel Xeon).", "r²SCAN single point of a reference in our DFT code, 2 runs (2 to 4 atoms): 4 to 9 s each on 8 vCPUs (AMD EPYC).", "G₀W₀ of the host in our DFT code (12 atoms): 14 s on 16 vCPUs (AMD EPYC).", "G₀W₀ of a doped supercell in our DFT code, 4 runs (72 atoms): 180 to 415 s each on 16 vCPUs (Intel Xeon)."]}